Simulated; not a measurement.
{"formula": "GeO2", "space_group": "P3_121", "property": "a dopant's or impurity's charge states, levels and formation energy", "of": {"defect": "interstitial Cu"}, "series": ["Guests between the atoms in GeO2 (P3_121)", "Cu between the atoms in different crystals"], "results": {"r²SCAN": {"method": {"name": "r²SCAN supercell at one k-point, searched from several starting structures in PBEsol, corrected for its size, and set against HSE06's band edges, with the energies of the states that are stable or nearly so from a larger supercell of 162 atoms", "program": "VASP 6.6.1 for the supercells and the alignment of the band edges, and our DFT code for the host's permittivities, gap in HSE06 and competing phases, with our own scripts for the search, the relaxations and the size correction", "known_error": "As it's run here, against 10 measured levels of interstitials (all in Si or Ge), this method was 0.08 eV off on average, or 7% of the gap (18% at worst), where guessing mid-gap is 27% off. Any that it didn't find in the gap (2) count as at its edge. That passed our mark. The tests of the method as it's run here weren't blind: the calculation, and our rules for which values count, were refined after results on those cases had been seen, though nothing was fitted to them. Formation energies were checked only for 8 interstitial 3d metals in Si, and were 0.43 eV (16%) from measured ones on average, and mostly too low.", "formation_energies": "They are VASP's, all raised by 0.04 eV, which is our DFT code's difference from it on single points at a charge of +1, each with its own elements. That is because VASP's PAW files here are lighter."}, "values": {"host_band_gap_in_HSE06_eV": 5.49, "stable_charges": [2, 1, 0], "further_charges_may_be_stable": true, "transition_levels": [{"charges": "+2/+1", "above_valence_band_eV": 1.98, "below_conduction_band_eV": 3.51}, {"charges": "+1/0", "above_valence_band_eV": null, "below_conduction_band_eV": null}], "formation_energy_with_fermi_level_at_valence_band_top_eV": {"+3": -3.83, "+2": -4.25, "+1": -2.28, "0": null}, "formation_energy_with_fermi_level_in_mid_gap_eV": 0.47, "growth_for_these_energies": {"favours_the_defect": "most", "chemical_potentials_from_elements_at_0_K_eV": {"Cu": 0.0}, "in_equilibrium_with": ["elemental Cu"]}, "unpaired_electrons": {"+2": 1, "+1": 0, "0": 1}, "capture_of_a_carrier": {"charge_before": 2, "captures": "electron", "zero_phonon_line_eV": 3.51, "relaxation_energy_eV": 1.37, "mean_phonon_energy_meV": 45, "huang_rhys_factor": 30.4, "classical_barrier_to_nonradiative_capture_eV": 0.83, "emission_peak_if_radiative_eV": 2.14, "emission_width_at_300_K_eV": 0.7}}, "bader_charges": {"method": "Bader's partition of r²SCAN's density in our DFT code, on VASP's structures and spins, in units of e. They are usually much smaller than formal charges.", "by_the_cell's_charge": {"+2": {"guest": 1.24, "nearest_neighbours": [{"element": "O", "count": 4, "mean_charge": -1.23, "in_the_perfect_crystal": -1.27}]}, "+1": {"guest": 0.72, "nearest_neighbours": [{"element": "O", "count": 2, "mean_charge": -1.27, "in_the_perfect_crystal": -1.27}]}}}, "second_code": {"method": "Our DFT code repeated the stable states in r²SCAN as single points on VASP's structures and spins, with its own PAW files and its own energies of the elements. It then searched each for a lower electronic state, with the spin free and the atoms held. The structures, the band edges, any change in a larger supercell and any hydrogen-like estimate are taken from the first calculation, so those aren't checked. For a localised carrier only the closed shell at its structure was repeated, since its energy is taken from that.", "levels_above_valence_band": {"(+2/+1)": {"VASP_eV": 1.98, "dft_eV": 2.07, "difference_as_percent_of_the_gap": 1.7}}, "formation_energy_from_the_elements_in_mid_gap": {"VASP_eV": 0.42, "dft_eV": 0.47, "difference_as_percent": 9.9}, "search_by_charge": {"+2": "It found no state more than 0.05 eV lower.", "+1": "It found no state more than 0.05 eV lower."}}, "g0w0": {"method": "Our DFT code ran G₀W₀ from r²SCAN, without spin–orbit coupling, on the host's own cell, with a k-mesh of 3×3×3, and on the defect's closed shells, with the supercell's 72 sites and one k-point. A closed shell's quasiparticle gives the level with the atoms held, and our own code corrects that for the cell's size, taking its charge as a point. VASP's energy of the relaxation that follows is added where an electron leaves, and subtracted where one arrives. A level that takes several electrons at once is the mean of its steps. These levels weren't converged in the cell's size or checked against measurements, and a d or f level can depend strongly on the functional from which G₀W₀ starts.", "host's_gap_eV": 6.73, "levels": {"(+2/+1)": {"r²SCAN's_level_as_percent_of_HSE06's_gap": 36, "doubt": "Our DFT code warned of this quasiparticle, or it mixes several of r²SCAN's orbitals.", "G₀W₀'s_level_above_its_valence_band_eV": 3.15, "as_percent_of_its_gap": 47, "steps": [{"from_charge": 1, "to_charge": 2, "G₀W₀'s_level_with_the_atoms_held_eV": 2.15, "r²SCAN's_relaxation_energy_eV": 0.99}]}}}}, "HSE06": {"method": {"name": "HSE06 supercell at one k-point, with the atoms relaxed from where r²SCAN left them after a search in PBEsol, and also from where the other hybrid did, and corrected for its size, with r²SCAN's changes of energy in a larger supercell of 162 atoms", "program": "Our DFT code, after the semilocal runs in VASP 6.6.1, with our own scripts for the search, the relaxations and the size correction", "known_error": "As it's run here, against 9 measured levels of interstitials (all in Si or Ge), this method was 0.13 eV off on average, or 12% of the gap (28% at worst), where guessing mid-gap is 26% off. Any that it didn't find in the gap (2) count as at its edge. That missed our pass mark, since it lacked over a fifth of the levels. It gave no value for 1 more. The tests of the method as it's run here weren't blind: the calculation, and our rules for which values count, were refined after results on those cases had been seen, though nothing was fitted to them."}, "values": {"host_band_gap_eV": 5.59, "stable_charges": [2, 1, 0], "further_charges_may_be_stable": true, "transition_levels": [{"charges": "+2/+1", "above_valence_band_eV": 2.05, "below_conduction_band_eV": 3.54}, {"charges": "+1/0", "above_valence_band_eV": 5.55, "below_conduction_band_eV": 0.04, "doubt": "One of its states may have a widely spread carrier, so it is less sure"}], "capture_of_a_carrier": {"charge_before": 2, "captures": "electron", "zero_phonon_line_eV": 3.54, "relaxation_energy_eV": 1.5, "mean_phonon_energy_meV": 53, "huang_rhys_factor": 28.2, "classical_barrier_to_nonradiative_capture_eV": 0.69, "emission_peak_if_radiative_eV": 2.04, "emission_width_at_300_K_eV": 0.76}}}, "DD-RSH-CAM": {"method": {"name": "DD-RSH-CAM supercell at one k-point, with the atoms relaxed from where r²SCAN left them after a search in PBEsol, and corrected for its size, with r²SCAN's changes of energy in a larger supercell of 162 atoms", "program": "Our DFT code, after the semilocal runs in VASP 6.6.1, with our own scripts for the search, the relaxations and the size correction", "known_error": "As it's run here, against 9 measured levels of interstitials (all in Si or Ge), this method was 0.23 eV off on average, or 20% of the gap (54% at worst), and mostly too high, where guessing mid-gap is 26% off. Any that it didn't find in the gap (2) count as at its edge. That missed our pass mark, since it lacked over a fifth of the levels. It gave no value for 1 more. The tests of the method as it's run here weren't blind: the calculation, and our rules for which values count, were refined after results on those cases had been seen, though nothing was fitted to them."}, "values": {"host_band_gap_eV": 8.38, "stable_charges": [3, 2, 1, 0], "further_charges_may_be_stable": true, "transition_levels": [{"charges": "+3/+2", "above_valence_band_eV": 0.59, "below_conduction_band_eV": 7.79}, {"charges": "+2/+1", "above_valence_band_eV": 4.72, "below_conduction_band_eV": 3.65}, {"charges": "+1/0", "above_valence_band_eV": 8.1, "below_conduction_band_eV": 0.28}], "capture_of_a_carrier": {"charge_before": 1, "captures": "hole", "zero_phonon_line_eV": 4.72, "relaxation_energy_eV": 1.38, "mean_phonon_energy_meV": 60, "huang_rhys_factor": null, "classical_barrier_to_nonradiative_capture_eV": 2.04, "emission_peak_if_radiative_eV": 3.35, "emission_width_at_300_K_eV": 0.75}}}}, "agreement": "The functionals r²SCAN, HSE06 and DD-RSH-CAM agree that this defect can turn positive (a donor level), but not on its charges: in r²SCAN and HSE06 it is stable at a charge of +2, +1 and 0; in DD-RSH-CAM at +3, +2, +1 and 0. A level counts here however deep it is, and needn't dope the crystal. Further charges may be stable in each. Of the levels that can be compared, (+2/+1) differs most: r²SCAN, HSE06 and DD-RSH-CAM put it 36%, 37% and 56% of the way up their gaps, and differ by 20% of the gap. Levels that aren't settled in r²SCAN are left out of this comparison, and may differ more. These results aren't independent: the hybrids start from r²SCAN's structures and spins, or from each other's, and try no other charge, and r²SCAN takes HSE06's band edges.", "formation_energy_from_the_elements_in_mid_gap": {"about": "The guest comes from its element at 0 K, and any atom that it replaces returns to its own, so no compound limits their chemical potentials. The Fermi level is in the middle of HSE06's gap, and each method has its own lowest charge there. The elements have r²SCAN's structures and magnetic orders in each method, but for weak moments and moves worth under 0.05 eV, and any change that r²SCAN found in a larger supercell is added in each. Unless it's noted otherwise, the r²SCAN and rev-vdW-DF2 values are VASP's, shifted by our DFT code's difference from it on single points in r²SCAN. The HSE06 value comes from the same code and supercells as its levels, with no dispersion forces. The rev-vdW-DF2 value comes from single points in VASP on r²SCAN's structures and spins, at each charge within 0.5 eV of the lowest in r²SCAN. HSE06's and rev-vdW-DF2's formation energies haven't been checked against measurements.", "r²SCAN": {"program": "VASP, shifted towards our DFT code", "charge": 1, "energy_eV": 0.47}, "HSE06": {"program": "our DFT code", "charge": 1, "energy_eV": 0.34, "by_charge_with_fermi_level_at_valence_band_top_eV": {"+2": -4.5, "+1": -2.46, "0": 3.09}}, "rev-vdW-DF2": {"program": "VASP, shifted towards our DFT code", "charge": 1, "energy_eV": 0.33}, "agreement": {"on_the_sign": "they agree", "spread_eV": 0.14, "spread_as_percent_of_the_mean_size": 37}}, "explaining_quantities": {"about": "These are for the first supercell, and the charges that came out stable, except those whose energy is only an estimate. Each functional relaxes from the last one's structure, and stops once it's predicted to gain under 8 meV more (16 in r²SCAN, after its first step), so distances may be a few hundredths of an Å off its own minimum, or still the last one's. One k-point can split bonds that should be equal, by as much as 6% for a soft centre in a narrow gap, and so a splitting of that size doesn't show a real distortion. A guest's move off its site may be false too. Orbitals are Kohn–Sham ones at the supercell's one k-point, which misses the band edges, and count from that functional's own valence-band top with no correction for the cell's charge, so they aren't transition levels. The nearest atoms needn't all be bonded.", "host_band_edges_on_r²SCAN's_structure_with_the_mean_potentials_aligned": {"r²SCAN": {"valence_band_top_eV": 0.0, "conduction_band_bottom_eV": 4.24}, "HSE06": {"valence_band_top_eV": -0.88, "conduction_band_bottom_eV": 4.61}}, "host_static_permittivity_in_r²SCAN_principal_values": [5.9, 5.9, 6.0], "r²SCAN": {"moments_and_shares": "within VASP's atomic spheres", "by_charge": {"+2": {"nearest_atoms_Å": {"O": [1.9, 1.9, 2.12, 2.12]}, "largest_move_of_a_host_atom_Å": 0.64, "the_cell's_moment_μB": 1, "moment_on_the_guest_μB": 0.67, "highest_filled_orbital": {"eV": 0.0, "percent_on_the_guest": 1}, "lowest_empty_orbital": {"eV": 1.65, "percent_on_the_guest": 73}}, "+1": {"no_atom_moved_in_this_functional": true, "nearest_atoms_Å": {"O": [1.88, 1.88, 2.77, 2.77]}, "largest_move_of_a_host_atom_Å": 0.17, "the_cell's_moment_μB": 0, "highest_filled_orbital": {"eV": 2.33, "percent_on_the_guest": 86}, "lowest_empty_orbital": {"eV": 4.37, "percent_on_the_guest": 4}}, "0": {"is_settled": false, "nearest_atoms_Å": {"O": [1.84, 1.87, 2.76, 2.81]}, "largest_move_of_a_host_atom_Å": 0.34, "percent_of_the_trapped_carrier_on_the_guest": 4}}}, "HSE06": {"moments_and_shares": "Hirshfeld's and Voronoi's, in our DFT code", "by_charge": {"+2": {"nearest_atoms_Å": {"O": [1.91, 1.91, 2.1, 2.11]}, "largest_move_of_a_host_atom_Å": 0.62, "the_cell's_moment_μB": 1, "moment_on_the_guest_μB": 0.76, "highest_filled_orbital": {"eV": -0.06, "percent_on_the_guest": 0}, "lowest_empty_orbital": {"eV": 3.69, "percent_on_the_guest": 74}}, "+1": {"nearest_atoms_Å": {"O": [1.89, 1.9, 2.74, 2.74]}, "largest_move_of_a_host_atom_Å": 0.18, "the_cell's_moment_μB": 0, "highest_filled_orbital": {"eV": 2.14, "percent_on_the_guest": 80}, "lowest_empty_orbital": {"eV": 5.92, "percent_on_the_guest": 3}}, "0": {"nearest_atoms_Å": {"O": [1.9, 1.9, 2.7, 2.75]}, "largest_move_of_a_host_atom_Å": 0.19, "the_cell's_moment_μB": 1, "moment_on_the_guest_μB": 0.03, "highest_filled_orbital": {"eV": 5.6, "percent_on_the_guest": 3}, "lowest_empty_orbital": {"eV": 5.9, "percent_on_the_guest": 3}}}}, "DD-RSH-CAM": {"moments_and_shares": "Hirshfeld's and Voronoi's, in our DFT code", "by_charge": {"+3": {"nearest_atoms_Å": {"O": [1.87, 1.9, 2.14, 2.2]}, "largest_move_of_a_host_atom_Å": 0.43, "the_cell's_moment_μB": 0, "moment_on_the_guest_μB": 0.91, "highest_filled_orbital": {"eV": -0.04, "percent_on_the_guest": 0}, "lowest_empty_orbital": {"eV": 4.82, "percent_on_the_guest": 0}}, "+2": {"nearest_atoms_Å": {"O": [1.89, 1.89, 2.12, 2.12]}, "largest_move_of_a_host_atom_Å": 0.6, "the_cell's_moment_μB": 1, "moment_on_the_guest_μB": 0.89, "highest_filled_orbital": {"eV": -0.07, "percent_on_the_guest": 0}, "lowest_empty_orbital": {"eV": 8.39, "percent_on_the_guest": 17}}, "+1": {"nearest_atoms_Å": {"O": [1.92, 1.92, 2.68, 2.68]}, "largest_move_of_a_host_atom_Å": 0.18, "the_cell's_moment_μB": 0, "highest_filled_orbital": {"eV": 1.82, "percent_on_the_guest": 76}, "lowest_empty_orbital": {"eV": 8.72, "percent_on_the_guest": 3}}, "0": {"nearest_atoms_Å": {"O": [1.84, 1.9, 2.44, 2.73]}, "largest_move_of_a_host_atom_Å": 0.6, "the_cell's_moment_μB": 1, "moment_on_the_guest_μB": 0.01, "highest_filled_orbital": {"eV": 5.35, "percent_on_the_guest": 2}, "lowest_empty_orbital": {"eV": 8.66, "percent_on_the_guest": 3}}}}}, "structure": {"host": {"relaxed_in": "r²SCAN", "relaxed_by": "our DFT code", "cell": {"a": 4.988, "c": 5.674}, "sites": [["Ge", "3a", 0.4511, 0, "1/3"], ["O", "6c", 0.093, 0.6968, 0.4232]], "starting_structure": "a measured one from the Crystallography Open Database"}, "defect_in_r²SCAN": {"supercell_vectors_Å": [[-4.988, -8.639, 0.0], [-9.975, 0.0, 0.0], [0.0, 0.0, -11.349]], "the_16_nearest_atoms_from_the_guest_by_charge_Å": {"+2": [["O", 1.65, 0.8, 0.51], ["O", -1.52, -1.03, -0.52], ["O", -1.07, -0.09, 1.83], ["O", 0.61, 0.88, -1.84], ["Ge", -2.57, -0.56, 0.91], ["Ge", 1.77, 1.94, -0.92], ["O", 1.57, -1.82, 1.43], ["O", 0.79, -2.27, -1.44], ["Ge", 2.75, -0.57, 1.01], ["Ge", -0.88, -2.67, -1.02], ["O", -0.91, 2.49, 1.41], ["O", -1.7, 2.04, -1.42], ["Ge", -0.68, 1.41, 2.79], ["Ge", -0.88, 1.29, -2.8], ["O", 0.98, 1.13, 3.29], ["O", -1.46, -0.28, -3.3]], "+1": [["O", -1.51, -1.04, -0.4], ["O", 1.67, 0.78, 0.38], ["O", -1.45, -0.24, 2.35], ["O", 0.93, 1.14, -2.35], ["O", 1.54, -1.83, 1.44], ["O", 0.83, -2.26, -1.45], ["O", -0.89, 2.3, 1.37], ["Ge", -2.57, -0.6, 1.02], ["Ge", 1.81, 1.92, -1.04], ["O", -1.56, 1.95, -1.4], ["Ge", -0.84, -2.62, -0.98], ["Ge", 2.7, -0.59, 0.97], ["Ge", -0.78, 1.32, 2.85], ["Ge", -0.76, 1.35, -2.87], ["O", 0.9, 1.06, 3.32], ["O", -1.37, -0.23, -3.33]], "0, not settled": [["O", -1.57, -0.86, -0.44], ["O", 1.7, 0.73, 0.25], ["O", 1.58, -1.86, 1.29], ["O", -0.95, 2.31, 1.29], ["Ge", 1.77, 1.87, -1.16], ["O", 0.86, 1.11, -2.48], ["O", -1.62, -0.2, 2.34], ["Ge", -2.66, -0.53, 0.93], ["O", 0.83, -2.32, -1.56], ["Ge", 2.74, -0.63, 0.8], ["Ge", -0.95, -2.56, -1.22], ["O", -1.64, 1.98, -1.52], ["Ge", -0.86, 1.33, 2.78], ["Ge", -0.84, 1.33, -2.96], ["O", 0.82, 1.05, 3.21], ["O", 1.09, 3.36, -0.57]]}}}, "notes": {"on all the methods": ["Charges from +3 to −1 were calculated, in a supercell of 72 atoms whose images lie 10.0 Å apart. There, at one mean-value k-point, away from Γ, VASP relaxed 63 defect structures with PBEsol, and then, with r²SCAN, the best at each charge that the defect held. A relaxation stops, often at its first step in the second functional, once it is predicted to gain under 4 meV more in the first or 8 meV in the second (16 after its first step), and that gain is counted. One that runs out of steps may have up to 50 meV left. The size correction (after Kumagai and Oba) uses a static permittivity of 5.9 to 6.0 by axis. Of the structures in PBEsol, 36 began from random places, at charges of +3, +2 and +1. Where PBEsol left other forms near the best there, the lowest few were relaxed in r²SCAN too. Last, four in PBEsol began from the best structure of a nearby charge. That stage found no clearly lower state that is counted. Since the first supercell's size can decide between close structures, two more of them, at a charge of +2, were relaxed in r²SCAN in a larger one too. No clearly lower state came of that.", "Only its likeliest places and some random ones were calculated, so a lower one may have been missed.", "A guest that takes a host atom's site, and leaves that atom between the others, can count as this defect too, but the search often misses such forms. The values aren't compared with those of the two as separate defects, which may cost less.", "Only the nearest neighbours are listed, so longer bonds may be left out.", "Every value leaves out spin–orbit coupling, which in r²SCAN hardly changes the host's gap.", "The host was relaxed with its symmetry kept. On a coarser k-mesh that both codes took, VASP's gap with the supercell's PAW files differs from our DFT code's in HSE06 by −0.032 eV (−0.6%), and in DD-RSH-CAM by −0.039 eV (−0.5%).", "DD-RSH-CAM's share of exact exchange comes from the electronic permittivity in r²SCAN, and wasn't made self-consistent. Fitted to the screening in the random-phase approximation on r²SCAN's bands, its inverse range is 1.37 Å⁻¹.", "The search can still miss a lower structure. In 91 settled defects of a random sample, twelve further random starting structures at each charge that they held lowered the least energy at some Fermi level by over 0.1 eV in 11, in r²SCAN's first supercell. The median of those falls was 0.4 eV (17% of the gap), and the largest 1.9 eV. Counting unstable charges too, 27 of 424 states fell by over 0.1 eV. This record's values include no such further random structures.", "To scale any error here, 0.1 eV is 1.8% of this crystal's gap in HSE06. The tests and other runs of ours that the methods' notes cite mostly used earlier builds of the programs."], "on r²SCAN": ["Aligned by the mean electrostatic potential, HSE06's valence-band top lies 0.88 eV below r²SCAN's, and its conduction-band bottom 0.37 eV above r²SCAN's, whose gap is 4.24 eV with the supercell's settings. Unless it is said below, a deep level stays put while those edges move, so its depth changes by that edge's shift.", "With r²SCAN, VASP also relaxed the states that are stable or nearly so in a larger supercell, of 162 atoms whose images lie 14.3 Å apart, and corrected them likewise. That changed their energies by −0.02 eV at +2, −0.02 eV at +1 and +0.04 eV at 0 with the electron trapped. The results include those changes, while the structures and the relaxation that follows a capture are the first cell's. Any other charge takes the change of the nearest one that was repeated without a trapped carrier. Counting from the valence-band top, the first cell alone gave (+2/+1) at 1.98 eV; (+1/0) at 5.21 eV. Not all of that is settled.", "It isn't known whether the defect can turn negative.", "At a charge of +1, it has 2 O at 1.88 Å. At a charge of +2, with one unpaired electron and 69% of the atoms' spin on one Cu, it has 4 O at 1.90 to 2.12 Å. At a charge of 0 the defect has the localised electron. 27% of its orbital is on one Ge, with 31% in all on three O nearby. The Ge's 4 bonds to O, of 1.75 to 1.82 Å, lengthen by between 0.06 and 0.15 Å. At one O, the angle between its two bonds closes from 127° to 113°.", "At a charge of +2 the defect can capture an electron from the conduction-band bottom, which frees 3.51 eV. The atoms then move, by 6.0 amu^½ Å in mass-weighted distance, and give 1.37 eV to phonons, so the emission peaks at 2.14 eV. Of that relaxation, 0.30 eV is the correction for the cell's size, mostly for the ions' polarisation beyond it. The motion and its forces are only those within the cell. By the forces that set off that motion, the phonons' mean energy is 45 meV, and so the Huang–Rhys factor is 30. That makes the band 0.59 eV wide at half its height in the cold, and 0.70 eV at 300 K. The two states' parabolas cross 0.83 eV up, which is the classical barrier to capture without light. Any error in HSE06's gap passes into these energies. Stiff modes rule the phonons' mean energy, so the Huang–Rhys factor is a lower bound. This isn't the light of a transition within Cu's own d or f shells, which wasn't calculated. In our tests of an earlier version of this method in GaN, emission peaks were 0.15 to 0.9 eV too low, or 4 to 26% of its gap.", "Where Cu has a partly filled d or f shell, its levels are less sure, since r²SCAN misplaces such a shell.", "At a charge of 0 the electron is loosely trapped. In our tests such ones came out up to 1.1 eV deeper than in HSE06, so that charge's energy and levels aren't settled.", "These numbers aren't settled, and are only for information. With the Fermi level at the valence-band top, the formation energy came out at 2.99 eV at a charge of 0. A localised carrier's energy is from an orbital of the distorted cell without it, and moves with its band edge from r²SCAN to HSE06. Counted from the valence-band top, the runs put the level (+1/0) at 5.27 eV.", "With the Fermi level less than 2.28 eV above the valence-band top its energy is below zero, so it would form until it had pushed the Fermi level back.", "The size correction reaches 3.0 eV in the first supercell, so the energy at a charge of +3 and +2 is less sure. HSE06 often makes so wide a gap too narrow, by a few tenths of an eV or, in the widest, by over 2 eV, so levels may lie further from one edge or both than is given, and one just inside the true gap may be missed. The edges' error also passes into the formation energies of charged states, and of those with a shallow or localised carrier.", "The chemical potentials rest on energies at 0 K in r²SCAN, by our DFT code, of the elements, the host and any competing phases, each relaxed within its symmetry and searched for lower magnetic states in small cells. Those phases were picked from lists of known and predicted crystals by earlier calculations and learned potentials' estimates, so one may have been missed. Unmeasured cells that seem to be only the host with a little of the guest weren't counted."], "on HSE06": ["Our DFT code then relaxed the perfect cell and six of the defect's structures in HSE06, on the same lattice. The perfect cell's atoms moved by up to 0.06 Å, which gained 0.86 eV, and the defect's structures were given the same moves beforehand. The valence-band top and the gap of 5.58 eV are HSE06's by our DFT code for the crystal's own cell, whose atoms were relaxed likewise, but on a k-mesh and with its symmetry kept. That widened the gap by 0.10 eV.", "A carrier is widely spread in the hybrid. Such an electron's level is less sure, and for interstitial 3d metals in Si has come out too shallow.", "At each structure's end our DFT code searched for a lower electronic state, with the net spin free. The atoms were held in that search, so it can miss a state that is lower only once they have moved. For the states that count it found none more than 0.03 eV lower.", "At a charge of +3 the defect was also relaxed from the structure and spin that it has in DD-RSH-CAM, which gave the state that counts, whose gain on relaxing is from there. At a charge of 0 the defect was also relaxed from the structure and spin that it has in DD-RSH-CAM, which gave no clearly lower state that it holds tightly.", "With r²SCAN, VASP also relaxed the states that are stable or nearly so in a larger supercell, of 162 atoms whose images lie 14.3 Å apart, and corrected them likewise. That changed their energies by −0.02 eV at +2, −0.02 eV at +1 and +0.04 eV at 0. HSE06 wasn't run in that cell, and its energies at those charges are given the same changes. Any other charge takes the change of the nearest one that was repeated without a trapped carrier. Where its own electron is spread and not trapped, that state takes the change of the one without it.", "As the Fermi level rises through the gap, the defect's charge goes from +2 to +1, then 0. (+2/+1) lies 2.05 eV above the valence-band top and 3.54 eV below the conduction-band bottom. (+1/0) lies 5.55 eV above the valence-band top and 0.04 eV below the conduction-band bottom. No negative state was found to be stable in the gap (but no starting structure put a second electron into the first one's distortion).", "Counting from the valence-band top, the study from r²SCAN's energies, in HSE06's gap of 5.49 eV on r²SCAN's structure, has (+2/+1) at 1.98 eV; (+1/0) at 5.27 eV. That study's energy at a charge of 0 isn't plain r²SCAN's, whose self-interaction tends to spread a carrier. The trapped electron's energy is taken from its orbital, as calculated in the same structure without that carrier. Not all of that study's levels are settled.", "At a charge of +1, it has 2 O at 1.90 Å. At a charge of +2, with one unpaired electron and 76% of the atoms' spin on one Cu, it has 4 O at 1.91 to 2.11 Å. At a charge of 0, with one unpaired electron, it has 2 O at 1.90 Å.", "The defect's own relaxation in HSE06 gained 0.09 eV at +3, 0.03 eV at +2, 0.02 eV at +1 and 0.35 eV at 0. At a charge of 0 a carrier has a wide orbital, which in so small a cell gains up to 0.13 eV too much by exchange with itself, so it may be bound that much less.", "At a charge of +2 the defect can capture an electron from the conduction-band bottom, which frees 3.54 eV. The atoms then move, by 5.9 amu^½ Å in mass-weighted distance, and give 1.50 eV to phonons, so the emission peaks at 2.04 eV. Of that relaxation, 0.31 eV is the correction for the cell's size, mostly for the ions' polarisation beyond it. The motion and its forces are only those within the cell. By the forces that set off that motion, the phonons' mean energy is 53 meV, and so the Huang–Rhys factor is 28. That makes the band 0.67 eV wide at half its height in the cold, and 0.76 eV at 300 K. The two states' parabolas cross 0.69 eV up, which is the classical barrier to capture without light. Any error in HSE06's gap passes into these energies. Stiff modes rule the phonons' mean energy, so the Huang–Rhys factor is a lower bound. This isn't the light of a transition within Cu's own d or f shells, which wasn't calculated. This hybrid's light, as it's calculated here, wasn't checked against measurement.", "Where Cu has a partly filled d or f shell, its levels are less sure, since its starting structures and spins come from semilocal functionals, and a hybrid too can misplace such a shell.", "HSE06 often makes so wide a gap too narrow, by a few tenths of an eV or, in the widest, by over 2 eV, so levels may lie further from one edge or both than is given, and one just inside the true gap may be missed."], "on DD-RSH-CAM": ["Our DFT code then relaxed the perfect cell and four of the defect's structures in DD-RSH-CAM, on the same lattice. The perfect cell's atoms moved by up to 0.12 Å, which gained 3.44 eV, and the defect's structures were given the same moves beforehand. The valence-band top and the gap of 8.38 eV are DD-RSH-CAM's by our DFT code for the crystal's own cell, whose atoms were relaxed likewise, but on a k-mesh and with its symmetry kept. That widened the gap by 0.43 eV. DD-RSH-CAM's share of exact exchange falls from 100% at short range to 34% at long range, which is the inverse of the crystal's electronic permittivity, and is half way between at 0.3 Å.", "At each structure's end our DFT code searched for a lower electronic state, with the net spin free. The atoms were held in that search, so it can miss a state that is lower only once they have moved. At a charge of +3 the state that counts is that search's, with opposed moments and no net spin, and lies 1.84 eV below the state with no net spin from which the search began, which is part of its gain on relaxing.", "With r²SCAN, VASP also relaxed the states that are stable or nearly so in a larger supercell, of 162 atoms whose images lie 14.3 Å apart, and corrected them likewise. That changed their energies by −0.02 eV at +2, −0.02 eV at +1 and +0.04 eV at 0. DD-RSH-CAM wasn't run in that cell, and its energies at those charges are given the same changes. Any other charge takes the change of the nearest one that was repeated without a trapped carrier. Where its own electron is spread and not trapped, that state takes the change of the one without it.", "As the Fermi level rises through the gap, the defect's charge goes from +3 to +2, then +1, then 0. (+3/+2) lies 0.59 eV above the valence-band top and 7.79 eV below the conduction-band bottom. (+2/+1) lies 4.72 eV above the valence-band top and 3.65 eV below the conduction-band bottom. (+1/0) lies 8.10 eV above the valence-band top and 0.28 eV below the conduction-band bottom. No negative state was found to be stable in the gap (but no starting structure put a second electron into the first one's distortion).", "Counting from the valence-band top, the study from r²SCAN's energies, in HSE06's gap of 5.5 eV, has (+2/+1) at 1.98 eV; (+1/0) at 5.27 eV. That puts (+2/+1) 3.51 eV and (+1/0) 0.22 eV below HSE06's conduction-band bottom. That study's energy at a charge of 0 isn't plain r²SCAN's, whose self-interaction tends to spread a carrier. The trapped electron's energy is taken from its orbital, as calculated in the same structure without that carrier. Not all of that study's levels are settled.", "At a charge of +1, it has 2 O at 1.92 Å. At a charge of +2, with one unpaired electron and 89% of the atoms' spin on one Cu, it has 4 O at 1.89 to 2.12 Å. At a charge of 0, with one unpaired electron and 62% of the atoms' spin on one Ge and one O, it has 2 O at 1.84 to 1.90 Å. At a charge of +3, it has 4 O at 1.87 to 2.20 Å.", "The defect's own relaxation in DD-RSH-CAM gained 2.21 eV at +3, 0.12 eV at +2, 0.07 eV at +1 and 0.20 eV at 0.", "At a charge of +1 the defect can capture a hole from the valence-band top, which frees 4.72 eV. The atoms then move, by 5.8 amu^½ Å in mass-weighted distance, and give 1.38 eV to phonons, so the emission peaks at 3.35 eV. Of that relaxation, 0.39 eV is the correction for the cell's size, mostly for the ions' polarisation beyond it. The motion and its forces are only those within the cell. By the forces that set off that motion, the phonons' mean energy is 60 meV. That makes the band 0.67 eV wide at half its height in the cold, and 0.75 eV at 300 K. The two states' parabolas cross 2.0 eV up, which is the classical barrier to capture without light. Any error in DD-RSH-CAM's gap passes into these energies. Stiff modes rule the phonons' mean energy, and far softer ones the atoms' motion, so that Huang–Rhys factor can't be trusted. This isn't the light of a transition within Cu's own d or f shells, which wasn't calculated. This hybrid's light, as it's calculated here, wasn't checked against measurement.", "Where Cu has a partly filled d or f shell, its levels are less sure, since its starting structures and spins come from semilocal functionals, and a hybrid too can misplace such a shell.", "In the study in r²SCAN, the last hole at a charge of +3 is bound hardly more deeply, if at all, than one that traps itself in the perfect crystal, which gains 0.81 eV with its self-interaction avoided. So it may belong or pass to the host, and that charge may not be stable. In our tests on oxides of Zn, Cd or main-group metals, DD-RSH-CAM's gap was usually wider than the measured one, in nine of them by 0.7 eV on average. So this gap may be too wide, and levels may lie nearer one edge or both than is given.", "The search can miss holes that are trapped on separate anions, and the hybrid was given a further start for them only where its notes say so, on one choice of atoms. So a state with several holes may lie lower than any here, by some tenths of an eV or more, which would move or add levels on the valence band's side.", "No charge more positive than +3 was calculated, though it may reach one, so a level may be missing, and the formation energy too high."]}, "run_times": ["HSE06 single point, with a search for lower states, in our DFT code, 2 runs (72 to 73 atoms): 113 to 205 s each on 8 vCPUs (AMD EPYC).", "HSE06 relaxation, with a search for lower states, in our DFT code, 7 runs (72 to 73 atoms): 194 to 1,723 s each on 8 vCPUs (AMD EPYC, Intel Xeon).", "HSE06 band edges of the host in our DFT code (9 atoms): 13 s on 16 vCPUs (AMD EPYC).", "HSE06 relaxation of the host's own cell in our DFT code (9 atoms): 27 s on 8 vCPUs (AMD EPYC).", "HSE06 band edges of the host in our DFT code (9 atoms): 71 s on 8 vCPUs (Intel Xeon).", "DD-RSH-CAM single point, with a search for lower states, in our DFT code, 2 runs (72 to 73 atoms): 363 to 1,239 s each on 8 vCPUs (AMD EPYC, Intel Xeon).", "DD-RSH-CAM relaxation, with a search for lower states, in our DFT code, 6 runs (72 to 73 atoms): 320 to 7,872 s each on 8 vCPUs (AMD EPYC, Intel Xeon).", "DD-RSH-CAM band edges of the host in our DFT code (9 atoms): 24 s on 16 vCPUs (AMD EPYC).", "DD-RSH-CAM relaxation of the host's own cell in our DFT code (9 atoms): 123 s on 8 vCPUs (Intel Xeon).", "DD-RSH-CAM band edges of the host in our DFT code (9 atoms): 52 s on 8 vCPUs (Intel Xeon).", "HSE06 single point of a reference in our DFT code (1 atoms): 38 s on 8 vCPUs (AMD EPYC).", "r²SCAN single point, with a search for lower states, in our DFT code, 4 runs (72 to 73 atoms): 38 to 89 s each on 8 vCPUs (AMD EPYC).", "r²SCAN single point of a reference in our DFT code (1 atoms): 4 s on 8 vCPUs (AMD EPYC).", "G₀W₀ of the host in our DFT code (9 atoms): 6 s on 16 vCPUs (AMD EPYC).", "G₀W₀ of a doped supercell in our DFT code (73 atoms): 82 s on 16 vCPUs (Intel Xeon)."]}